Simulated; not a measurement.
{"formula": "FePd5Pt6", "space_group": "Cmmm", "property": "plasma frequency and Fermi velocity", "method": {"name": "r²SCAN", "program": "The DFT code and BoltzTraP2 26.3.1", "known_error": "In our tests on 28 metals, its plasma frequencies missed the measured ones by 13% in the median and were mostly too high, most of all in the magnets Fe and FeSn, at 1.7 and 2.6 times the measured."}, "notes": ["BoltzTraP2 interpolated the bands from 3474 irreducible k-points. The sums over the Fermi surface are at 300 K, without spin–orbit coupling. The plasma frequency is Drude's, unscreened. All electrons are taken to have one mean free path λ, which isn't calculated. Correlations that make electrons heavier are left out.", "These are the figures of the magnetic order that is given, and can change much with that order.", "The remaining notes are on the crystal's structure and ground state.", "r²SCAN puts the magnetic metals Cr, Fe and Co too low in energy beside many of their compounds, so one that has been made can seem unstable, most of all where that element is among its competing phases.", "r²SCAN can give a metal moments that are too large, or that the real one lacks, and can choose the wrong order."], "values": {"plasma_frequency_eV": 5.55, "rms_fermi_velocity_1e5_m_per_s": 4.32, "resistivity_times_mean_free_path_1e-16_ohm_m2": 8.4, "lowest_plasma_frequency_eV": 5.07, "highest_plasma_frequency_eV": 5.94, "resistivity_times_mean_free_path_along_best_axis_1e-16_ohm_m2": 7.35, "resistivity_times_mean_free_path_along_worst_axis_1e-16_ohm_m2": 9.77, "spin_polarisation_of_current_percent": 24}, "structure": {"cell": {"a": 3.887, "b": 11.706, "c": 7.866}, "sites": [["Fe", "2a", 0, 0, 0], ["Pd", "2d", 0, 0, 0.5], ["Pd", "4i", 0, 0.3366, 0], ["Pd", "4j", 0, 0.3347, 0.5], ["Pt", "4l", 0, 0.5, 0.2412], ["Pt", "8n", 0, 0.1651, 0.2461]], "relaxed_in": "r²SCAN", "starting_structure": "a guess, made by putting other elements into another crystal's structure, and relaxing or resizing it with learned potentials"}, "ground_state": {"method": "r²SCAN", "program": "dft", "energy_above_hull_meV_per_atom": 4, "magnetic_order": "ferromagnetic"}, "notes_on_the_results": {"notes": ["The plasma frequency is 5.94 eV along a, 5.59 along b and 5.07 along c, with a root mean square of 5.55.", "The resistivity times λ is 7.35 × 10⁻¹⁶ Ω m² along a, 8.43 along b and 9.77 along c, with a harmonic mean of 8.40.", "The mean plasma frequency is 4.37 eV for the majority spin and 3.41 eV for the minority spin, which add in squares. In these sums the two spins have 0.36 and 0.57 states per eV and atom, with root-mean-square velocities of 5.48 and 3.40 × 10⁵ m/s. With one relaxation time, the current's spin polarisation is 24%, in favour of the majority spin."]}, "run_times": {"this_property": ["r²SCAN single point with band energies, 23 runs (12 atoms, 540 k-points, spin-polarised): from 25 s (bands at 316 k-points) to 74 s (bands at 320 k-points) on 16 vCPUs (AMD EPYC), summing to 17 min.", "BoltzTraP2, band interpolation and Boltzmann transport, 4 runs (12 atoms): from 15 s (25 bands, 81 irreducible k-points) to 26 s (26 bands, 1,326 irreducible k-points) on 4 vCPUs (AMD EPYC), summing to 77 s.", "BoltzTraP2, band interpolation and Boltzmann transport (12 atoms, 26 bands, 3,474 irreducible k-points): 60 s on 32 vCPUs (AMD EPYC).", "Together these used 5.2 vCPU-hours."]}}